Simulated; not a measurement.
{"material": "Ca₀.₅Pb₀.₅SnO₃/La₀.₅Y₀.₅Ga₀.₂₅Sc₀.₇₅O₃ on SrTiO₃(001)", "family": "junctions of perovskite oxides", "design": {"substrate": "SrTiO3", "face": "001", "first": "Ca0.5Pb0.5SnO3", "second": "La0.5Y0.5Ga0.25Sc0.75O3"}, "junction": "Ca₀.₅Pb₀.₅SnO₃/La₀.₅Y₀.₅Ga₀.₂₅Sc₀.₇₅O₃ on SrTiO₃(001)", "structure": "perovskite", "substrate": "SrTiO₃", "face": "(001)", "method": {"program": "dft", "version": "0.2.0 for most permittivities and relaxations of superlattices", "settings": "PAW at 520 eV. Each layer is relaxed in r²SCAN as a strained bulk crystal. Its band edges are those of a dielectric-dependent hybrid, which is PBE0 with its share of exact exchange set once to the inverse of the layer's electronic permittivity in r²SCAN. r²SCAN adds the shifts from a finer k-mesh and from spin–orbit coupling. The potentials at the atoms of an r²SCAN superlattice line up the two layers, whose middles are held while the interfaces relax, and the barriers are the mean of its two interfaces'."}, "check_against_measurements": {"summary": "The barrier for holes was compared with five measured junctions (Schafranek et al., 2011; Treske et al., 2015; Baniecki et al., 2017; Kim et al., 2019; Hoffmann et al., 2026), which are too few for a verdict. Two of the five are photoemission values that their authors think 0.3 and 0.4 eV too small, and two more junctions were left out since laboratories disagree. Its mean error was 0.58 eV in a value, more than the measured values' mean size of 0.34 eV, and 0.43 eV in a change between two junctions, which beats predicting no change (0.73 eV) only through one of the five. Two barriers calculated as 1.1 eV were measured as 0.16 and 0.30 eV, and one calculated as −0.54 eV as 0.15 eV. HSE06, which hadn't been chosen beforehand, did better on the same five, with 0.37 eV in a value and 0.16 eV in a change. The barrier for electrons did worse than predicting no change, with a mean error of 1.2 eV on six junctions, whose values were derived from valence offsets and gaps, or from tunnelling fits that their authors call underestimates (Kim et al., 2017 and 2019; Cho et al., 2021). Alloys and the gaps are unchecked.", "properties": {"barrier for holes": {"bar": "missed, with too few cases, an error in a change of 0.43 eV, against a bar of 0.35 and 0.73 for predicting no change, and an error in a value of 0.58 eV, against a bar of 0.17", "least_change_taken_as_resolved": "0.75 eV"}}, "failed": {"barrier for electrons": "an error in a change of 0.83 eV, against a bar of 0.13 and 0.27 for predicting no change"}}, "warnings": "An alloy is one small ordered cell, the interfaces are undoped, and the atoms don't vibrate. Whether a layer could be grown, or would relax its strain, separate or take another structure, is untested. Each bulk layer keeps a centre of inversion, so a ferroelectric is calculated unpolarised. The superlattice's free planes can polarise. In five junctions with a titanate, barring their moves in the plane changed the r²SCAN line-up by up to 0.05 eV. Relaxed in the DFT code's r²SCAN, eleven alloys' lattice constants lay from 0.1% below to 0.8% above the interpolated ones, so an alloy's strains can be out by that much. Two B cations in equal amounts are in rock-salt order, whose gap may be far from a random alloy's. The layers share an AO plane at one interface and a BO₂ plane at the other, and the barriers are the mean of the two. Those planes leave no charge even where the cations' valences differ, so any electron gas is left out.", "definitions": "The barrier for electrons is the second layer's conduction edge less the first's, and that for holes is the first's valence edge less the second's. Of the four methods, the last is the result, and the only one that the check against measurements speaks of. The substrate only sets the lattice in the plane. Strain is positive under tension, against a lattice that in an alloy is interpolated linearly between calculated ones.", "barriers_from_the_first_layer_into_the_second_eV": {"r²SCAN": {"electrons": 1.632, "holes": 0.645}, "HSE06": {"electrons": 2.076, "holes": 0.866}, "dielectric-dependent hybrid": {"electrons": 2.096, "holes": 0.896}, "that hybrid with spin–orbit coupling": {"electrons": 2.111, "holes": 0.9}}, "calculated_alignment": "straddling (type I)", "layers": [{"material": "Ca₀.₅Pb₀.₅SnO₃", "is_an_ordered_model_of_an_alloy": true, "strains_along_the_cell_vectors_in_the_plane_percent": [-2.68, -2.68], "principal_strains_in_the_plane_percent": [-2.68, -2.68], "strain_along_the_growth_percent": 2.73, "mean_bonds_A": {"Sn–O": 2.05}, "mean_B_O_B_angles_degrees": {"in the plane": 150.2, "across the plane": 156.4}, "electronic_permittivity_r2scan": 4.67, "share_of_exact_exchange": 0.214, "orbitals_of_the_edges_r2scan": {"valence": {"O 2s": 0.007, "O 2p": 0.673, "Sn 5p": 0.01, "Pb 6s": 0.303, "Pb 6p": 0.006}, "conduction": {"O 2s": 0.153, "O 2p": 0.256, "Sn 5s": 0.509, "Ca 4s": 0.026, "Pb 6s": 0.05}}, "gap_eV": {"r²SCAN": 2.443, "HSE06": 3.106, "dielectric-dependent hybrid": 3.533, "that hybrid with spin–orbit coupling": 3.514}, "structure_before_relaxing_A": {"symbols": ["O", "O", "O", "O", "O", "O", "O", "O", "O", "O", "O", "O", "Sn", "Sn", "Sn", "Sn", "Ca", "Pb", "Ca", "Pb"], "cell": [[5.524, 0.0, 0.0], [0.0, 5.524, 0.0], [0.0, 0.0, 8.158804]], "positions": [[1.2429, 1.5191, -0.203972], [4.0049, 1.2429, 0.203972], [1.5191, 4.2811, -0.203972], [4.2811, 4.0049, 0.203972], [0.276197, 0.0, 2.039701], [2.485803, 2.762, 2.039701], [1.2429, 1.5191, 4.283374], [4.0049, 1.2429, 3.87543], [1.5191, 4.2811, 4.283374], [4.2811, 4.0049, 3.87543], [-0.276197, 0.0, 6.119103], [3.038197, 2.762, 6.119103], [0.0, 0.0, 0.0], [2.762, 2.762, 0.0], [0.0, 0.0, 4.079402], [2.762, 2.762, 4.079402], [2.762, 0.0, 2.039701], [0.0, 2.762, 2.039701], [2.762, 0.0, 6.119103], [0.0, 2.762, 6.119103]]}, "structure_after_relaxing_A": {"symbols": ["O", "O", "O", "O", "O", "O", "O", "O", "O", "O", "O", "O", "Sn", "Sn", "Sn", "Sn", "Ca", "Pb", "Ca", "Pb"], "cell": [[5.524, 0.0, 0.0], [0.0, 5.524, 0.0], [0.0, 0.0, 8.246404]], "positions": [[1.119544, 1.637755, 7.959449], [3.819202, 1.064429, 0.355692], [1.704798, 4.459571, 7.890712], [4.404456, 3.886245, 0.286954], [0.461019, -0.030329, 2.061601], [2.415199, 2.960465, 2.061601], [1.119544, 1.637755, 4.410156], [3.819202, 1.064429, 3.76751], [1.704798, 4.459571, 4.478894], [4.404456, 3.886245, 3.836248], [5.062981, 0.030329, 6.184803], [3.108801, 2.563535, 6.184803], [-0.0, -0.0, 0.0], [2.762, 2.762, 0.0], [-0.0, -0.0, 4.123202], [2.762, 2.762, 4.123202], [2.797158, -0.202696, 2.061601], [-0.016722, 2.631169, 2.061601], [2.726842, 0.202696, 6.184803], [0.016722, 2.892831, 6.184803]]}}, {"material": "La₀.₅Y₀.₅Ga₀.₂₅Sc₀.₇₅O₃", "is_an_ordered_model_of_an_alloy": true, "strains_along_the_cell_vectors_in_the_plane_percent": [-1.36, -1.36], "principal_strains_in_the_plane_percent": [-1.36, -1.36], "strain_along_the_growth_percent": 1.63, "mean_bonds_A": {"Ga–O": 2.001, "Sc–O": 2.084}, "mean_B_O_B_angles_degrees": {"in the plane": 146.0, "across the plane": 146.5}, "electronic_permittivity_r2scan": 4.48, "share_of_exact_exchange": 0.223, "orbitals_of_the_edges_r2scan": {"valence": {"O 2p": 0.964, "La 5p": 0.008, "La 5d": 0.011, "Y 4d": 0.009}, "conduction": {"O 2s": 0.005, "O 2p": 0.056, "Sc 3d": 0.576, "La 5d": 0.136, "La 4f": 0.192, "Y 4d": 0.028}}, "gap_eV": {"r²SCAN": 4.72, "HSE06": 6.048, "dielectric-dependent hybrid": 6.524, "that hybrid with spin–orbit coupling": 6.524}, "structure_before_relaxing_A": {"symbols": ["O", "O", "O", "O", "O", "O", "O", "O", "O", "O", "O", "O", "Ga", "Sc", "Sc", "Sc", "La", "Y", "La", "Y"], "cell": [[5.524, 0.0, 0.0], [0.0, 5.524, 0.0], [0.0, 0.0, 7.9852]], "positions": [[1.2429, 1.5191, -0.19962], [4.0049, 1.2429, 0.19962], [1.5191, 4.2811, -0.19962], [4.2811, 4.0049, 0.19962], [0.276214, 0.0, 1.9963], [2.485786, 2.762, 1.9963], [1.2429, 1.5191, 4.19222], [4.0049, 1.2429, 3.79298], [1.5191, 4.2811, 4.19222], [4.2811, 4.0049, 3.79298], [-0.276214, 0.0, 5.9889], [3.038214, 2.762, 5.9889], [0.0, 0.0, 0.0], [2.762, 2.762, 0.0], [0.0, 0.0, 3.9926], [2.762, 2.762, 3.9926], [2.762, 0.0, 1.9963], [0.0, 2.762, 1.9963], [2.762, 0.0, 5.9889], [0.0, 2.762, 5.9889]]}, "structure_after_relaxing_A": {"symbols": ["O", "O", "O", "O", "O", "O", "O", "O", "O", "O", "O", "O", "Ga", "Sc", "Sc", "Sc", "La", "Y", "La", "Y"], "cell": [[5.524, 0.0, 0.0], [0.0, 5.524, 0.0], [0.067336, -0.056741, 8.04941]], "positions": [[1.126084, 1.577396, 7.609307], [3.963732, 1.123792, 0.394909], [1.627604, 4.343467, 7.654501], [4.465252, 3.889863, 0.440103], [0.511117, 0.248575, 1.962288], [2.135323, 2.849779, 2.003331], [1.105827, 1.666462, 4.583253], [3.879912, 1.059242, 3.617901], [1.711425, 4.408017, 4.431509], [4.485509, 3.800797, 3.466157], [5.080219, -0.305316, 6.087122], [3.456014, 2.61748, 6.046079], [-0.0, -0.0, -0.0], [2.762, 2.762, -0.0], [0.033668, -0.02837, 4.024705], [2.795668, 2.73363, 4.024705], [2.838629, -0.244248, 1.993579], [-0.06027, 2.468705, 1.929008], [2.752708, 0.187507, 6.055832], [0.127607, 2.998554, 6.120402]]}}], "superlattice": {"thicknesses_A": {"Ca₀.₅Pb₀.₅SnO₃": 22.7, "La₀.₅Y₀.₅Ga₀.₂₅Sc₀.₇₅O₃": 26.2}, "atoms_held": [1, 3, 6, 8, 11, 14, 17, 20, 23, 26, 29, 31, 34, 36, 39, 42, 45, 48, 51, 53, 56, 59, 63, 66, 70, 73, 76, 79, 82, 85, 89, 92, 95, 98, 102, 105, 108, 111, 115, 118], "structure_before_relaxing_A": {"symbols": ["O", "O", "O", "O", "O", "O", "O", "O", "O", "O", "O", "O", "O", "O", "O", "O", "O", "O", "O", "O", "O", "O", "O", "O", "O", "O", "O", "O", "O", "O", "O", "O", "O", "Sn", "Sn", "Sn", "Sn", "Sn", "Sn", "Sn", "Sn", "Sn", "Sn", "Sn", "Ca", "Ca", "Ca", "Pb", "Pb", "Pb", "Ca", "Ca", "Pb", "Pb", "Pb", "O", "O", "O", "O", "O", "O", "O", "O", "O", "O", "O", "O", "O", "O", "O", "O", "O", "O", "O", "O", "O", "O", "O", "O", "O", "O", "O", "O", "O", "O", "O", "O", "O", "O", "O", "O", "O", "O", "O", "Ga", "Ga", "Ga", "Sc", "Sc", "Sc", "Sc", "Sc", "Sc", "Sc", "Sc", "Sc", "Sc", "La", "La", "La", "Y", "Y", "Y", "La", "La", "La", "La", "Y", "Y", "Y"], "cell": [[5.524, 0.0, 0.0], [0.0, 5.524, 0.0], [0.218842, -0.184408, 48.838194]], "positions": [[1.338386, 1.453347, 48.551239], [1.119544, 1.637755, 7.959449], [1.119544, 1.637755, 16.205853], [3.819202, 1.064429, 8.602096], [3.819202, 1.064429, 16.8485], [1.92364, 4.275163, 48.482502], [1.704798, 4.459571, 7.890712], [1.704798, 4.459571, 16.137116], [4.404456, 3.886245, 8.533358], [4.404456, 3.886245, 16.779762], [0.461019, 5.493671, 2.061601], [0.461019, -0.030329, 10.308005], [0.461019, -0.030329, 18.554409], [2.415199, 2.960465, 2.061601], [2.415199, 2.960465, 10.308005], [2.415199, 2.960465, 18.554409], [1.119544, 1.637755, 4.410156], [1.119544, 1.637755, 12.65656], [1.119544, 1.637755, 20.902964], [3.819202, 1.064429, 3.76751], [3.819202, 1.064429, 12.013914], [3.819202, 1.064429, 20.260318], [1.704798, 4.459571, 4.478894], [1.704798, 4.459571, 12.725298], [1.704798, 4.459571, 20.971702], [4.404456, 3.886245, 3.836248], [4.404456, 3.886245, 12.082652], [4.404456, 3.886245, 20.329056], [5.062981, 0.030329, 6.184803], [5.062981, 0.030329, 14.431207], [3.108801, 2.563535, 6.184803], [3.108801, 2.563535, 14.431207], [3.108801, 2.563535, 22.677611], [0.0, 0.0, 0.0], [5.524, 0.0, 8.246404], [5.524, 0.0, 16.492808], [2.762, 2.762, 8.246404], [2.762, 2.762, 16.492808], [5.524, 0.0, 4.123202], [5.524, 0.0, 12.369606], [5.524, -0.0, 20.61601], [2.762, 2.762, 4.123202], [2.762, 2.762, 12.369606], [2.762, 2.762, 20.61601], [2.797158, 5.321304, 2.061601], [2.797158, 5.321304, 10.308005], [2.797158, 5.321304, 18.554409], [5.507278, 2.631169, 2.061601], [5.507278, 2.631169, 10.308005], [5.507278, 2.631169, 18.554409], [2.726842, 0.202696, 6.184803], [2.726842, 0.202696, 14.431207], [5.540722, 2.892831, 6.184803], [5.540722, 2.892831, 14.431207], [5.540722, 2.892831, 22.677611], [1.075582, 1.619952, 24.24986], [1.142918, 1.563211, 32.29927], [1.210254, 1.50647, 40.34868], [3.980566, 1.109607, 25.084872], [4.047902, 1.052866, 33.134282], [4.115238, 0.996125, 41.183692], [3.963732, 1.123792, 0.394909], [1.577102, 4.386023, 24.295054], [1.644438, 4.329282, 32.344464], [1.711774, 4.272541, 40.393874], [4.482086, 3.875678, 25.130066], [4.549422, 3.818937, 33.179476], [4.616758, 3.762196, 41.228886], [4.465252, 3.889863, 0.440103], [0.527951, 0.23439, 26.652251], [0.595287, 0.177649, 34.701661], [0.662623, 0.120908, 42.751071], [2.152157, 2.835594, 26.693294], [2.219493, 2.778853, 34.742704], [2.286829, 2.722112, 42.792114], [1.122661, 1.652277, 29.273216], [1.189997, 1.595536, 37.322626], [1.257333, 1.538795, 45.372036], [3.896746, 1.045057, 28.307864], [3.964082, 0.988316, 36.357274], [4.031418, 0.931575, 44.406684], [1.728259, 4.393832, 29.121472], [1.795595, 4.337091, 37.170882], [1.862931, 4.28035, 45.220292], [4.502343, 3.786612, 28.15612], [4.569679, 3.729871, 36.20553], [4.637015, 3.67313, 44.25494], [5.029717, 5.26124, 22.727675], [5.097053, 5.204499, 30.777085], [5.164389, 5.147758, 38.826495], [5.231725, 5.091017, 46.875905], [3.472848, 2.603295, 30.736042], [3.540184, 2.546554, 38.785452], [3.60752, 2.489813, 46.834862], [5.540834, -0.014185, 24.689963], [5.60817, -0.070926, 32.739373], [5.675506, -0.127667, 40.788783], [2.778834, 2.747815, 24.689963], [2.84617, 2.691074, 32.739373], [2.913506, 2.634333, 40.788783], [2.762, 2.762, -0.0], [5.574502, -0.042555, 28.714668], [5.641838, -0.099296, 36.764078], [5.709174, -0.156037, 44.813488], [2.812502, 2.719445, 28.714668], [2.879838, 2.662704, 36.764078], [2.947174, 2.605963, 44.813488], [2.855463, 5.265567, 26.683542], [2.922799, 5.208826, 34.732952], [2.990135, 5.152085, 42.782362], [5.480564, 2.45452, 26.618971], [5.5479, 2.397779, 34.668381], [5.615236, 2.341038, 42.717791], [2.702206, 0.230063, 22.696385], [2.769542, 0.173322, 30.745795], [2.836878, 0.116581, 38.795205], [2.904214, 0.05984, 46.844615], [0.144441, 2.984369, 30.810365], [0.211777, 2.927628, 38.859775], [0.279113, 2.870887, 46.909185]]}, "structure_after_relaxing_A": {"symbols": ["O", "O", "O", "O", "O", "O", "O", "O", "O", "O", "O", "O", "O", "O", "O", "O", "O", "O", "O", "O", "O", "O", "O", "O", "O", "O", "O", "O", "O", "O", "O", "O", "O", "Sn", "Sn", "Sn", "Sn", "Sn", "Sn", "Sn", "Sn", "Sn", "Sn", "Sn", "Ca", "Ca", "Ca", "Pb", "Pb", "Pb", "Ca", "Ca", "Pb", "Pb", "Pb", "O", "O", "O", "O", "O", "O", "O", "O", "O", "O", "O", "O", "O", "O", "O", "O", "O", "O", "O", "O", "O", "O", "O", "O", "O", "O", "O", "O", "O", "O", "O", "O", "O", "O", "O", "O", "O", "O", "O", "Ga", "Ga", "Ga", "Sc", "Sc", "Sc", "Sc", "Sc", "Sc", "Sc", "Sc", "Sc", "Sc", "La", "La", "La", "Y", "Y", "Y", "La", "La", "La", "La", "Y", "Y", "Y"], "cell": [[5.524, 0.0, 0.0], [0.0, 5.524, 0.0], [0.218842, -0.184408, 48.838194]], "positions": [[1.253067, 1.441927, 48.348079], [1.119544, 1.637755, 7.959449], [1.120922, 1.630799, 16.183401], [3.819202, 1.064429, 8.602096], [3.82202, 1.059904, 16.836773], [1.746641, 4.138526, 48.378217], [1.704798, 4.459571, 7.890712], [1.706231, 4.454006, 16.13171], [4.404456, 3.886245, 8.533358], [4.401047, 3.883819, 16.784152], [0.488046, 5.482886, 2.072367], [0.461019, -0.030329, 10.308005], [0.471206, -0.019445, 18.533144], [2.411549, 2.964236, 2.111584], [2.415199, 2.960465, 10.308005], [2.395259, 2.930213, 18.525734], [1.141551, 1.628638, 4.454963], [1.119544, 1.637755, 12.65656], [1.151844, 1.592481, 20.952671], [3.839819, 1.077016, 3.805783], [3.819202, 1.064429, 12.013914], [3.811568, 1.054347, 20.24071], [1.714787, 4.473363, 4.502655], [1.704798, 4.459571, 12.725298], [1.685309, 4.439414, 20.885558], [4.412226, 3.905811, 3.812148], [4.404456, 3.886245, 12.082652], [4.356782, 3.919338, 20.228476], [5.058688, 0.02472, 6.196734], [5.062981, 0.030329, 14.431207], [3.1193, 2.578326, 6.192971], [3.108801, 2.563535, 14.431207], [3.091104, 2.664878, 22.618529], [-0.052486, 0.006432, 0.054197], [5.524, -0.0, 8.246404], [5.526325, -0.003445, 16.484201], [2.762, 2.762, 8.246404], [2.760846, 2.752892, 16.479538], [5.536092, 0.012624, 4.145907], [5.524, 0.0, 12.369606], [5.510427, -0.010747, 20.585174], [2.765184, 2.769627, 4.134176], [2.762, 2.762, 12.369606], [2.76231, 2.750248, 20.572055], [2.806717, 5.309544, 2.171056], [2.797158, 5.321304, 10.308005], [2.802427, 5.296228, 18.52955], [5.510864, 2.677395, 2.044853], [5.507278, 2.631169, 10.308005], [5.500481, 2.628393, 18.5338], [2.729005, 0.217893, 6.196305], [2.726842, 0.202696, 14.431207], [5.545749, 2.899505, 6.194006], [5.540722, 2.892831, 14.431207], [5.556487, 2.845594, 22.829692], [1.185933, 1.515262, 24.424604], [1.142918, 1.563211, 32.29927], [1.206555, 1.502502, 40.344421], [4.039362, 1.140359, 25.057028], [4.047902, 1.052866, 33.134282], [4.109784, 0.98667, 41.171957], [3.718975, 0.947249, 0.376719], [1.658769, 4.443495, 24.423309], [1.644438, 4.329282, 32.344464], [1.709888, 4.266285, 40.38554], [4.485337, 3.911165, 25.140749], [4.549422, 3.818937, 33.179476], [4.614074, 3.753123, 41.223183], [4.4522, 3.805029, 0.234585], [0.513556, 0.227921, 26.719207], [0.595287, 0.177649, 34.701661], [0.659163, 0.105112, 42.724757], [2.169865, 2.843073, 26.719709], [2.219493, 2.778853, 34.742704], [2.282086, 2.712997, 42.778424], [1.118128, 1.663383, 29.278491], [1.189997, 1.595536, 37.322626], [1.252237, 1.515396, 45.328844], [3.892346, 1.053151, 28.327882], [3.964082, 0.988316, 36.357274], [4.03323, 0.923355, 44.363995], [1.723743, 4.396796, 29.144142], [1.795595, 4.337091, 37.170882], [1.845205, 4.254006, 45.195781], [4.503967, 3.790119, 28.175867], [4.569679, 3.729871, 36.20553], [4.638299, 3.650753, 44.261607], [5.099277, 5.511438, 22.645889], [5.093045, 5.209104, 30.795048], [5.164389, 5.147758, 38.826495], [5.220033, 5.107288, 46.815466], [3.475202, 2.607093, 30.746326], [3.540184, 2.546554, 38.785452], [3.586623, 2.431958, 46.822416], [5.584264, -0.036867, 24.76775], [5.60817, -0.070926, 32.739373], [5.671504, -0.133781, 40.774852], [2.768202, 2.742919, 24.724225], [2.84617, 2.691074, 32.739373], [2.910293, 2.626776, 40.781069], [2.765296, 2.740682, 0.062674], [5.568859, -0.039, 28.743741], [5.641838, -0.099296, 36.764078], [5.707143, -0.166169, 44.76496], [2.816924, 2.73204, 28.734], [2.879838, 2.662704, 36.764078], [2.940657, 2.585792, 44.801508], [2.852726, 5.29382, 26.687326], [2.922799, 5.208826, 34.732952], [2.983249, 5.137077, 42.762283], [5.495965, 2.455301, 26.658802], [5.5479, 2.397779, 34.668381], [5.610842, 2.327977, 42.705734], [2.710433, 0.153722, 22.72309], [2.768731, 0.180132, 30.754156], [2.836878, 0.116581, 38.795205], [2.885103, 0.043695, 46.82509], [0.146075, 2.989545, 30.818805], [0.211777, 2.927628, 38.859775], [0.249979, 2.864183, 46.837491]]}}, "run_times": ["r²SCAN relaxation of a strained layer in the DFT code, 4 runs (20 atoms): 50 to 63 s each on 16 vCPUs (AMD EPYC, Intel Xeon).", "r²SCAN bands and permittivity of a strained layer in the DFT code, 2 runs (20 atoms): 67 to 71 s each on 16 vCPUs (AMD EPYC).", "r²SCAN, HSE06, dielectric-dependent hybrid and spin–orbit levels of a strained layer in the DFT code, 2 runs (20 atoms): 198 to 206 s each on 16 vCPUs (AMD EPYC).", "r²SCAN relaxation of the superlattice (120 atoms): 200 s on 16 vCPUs (AMD EPYC)."]}